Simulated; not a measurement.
{"material": "amorphous La₀.₉Tm₀.₁O₁.₅ on 4H-SiC", "family": "amorphous insulators on GaN and silicon carbide", "design": {"channel": "4H-SiC", "host": "La", "guest": "Tm", "share": 0.1, "nitrogen": 0}, "what": "one cell of amorphous La₀.₉Tm₀.₁O₁.₅", "formula": "La34Tm4O57", "method": "Quenched from the melt with the learned potential PET-MAD, which also gave the vibrations, and relaxed with its cell in r²SCAN (our DFT code). The gap with vibrations is from one snapshot, so its difference from the gap at rest is noisy. A gap is at Γ. It passes over one filled level for every 20 anions, and up to as many empty ones that are spread over fewer than ten atoms. The optical permittivity is from r²SCAN in VASP.", "check_against_measurements": {"summary": "Barriers for holes were compared with 18 photoemission values from three groups, mostly of simple oxides on GaN. A change of insulator within one group's values was 0.63 eV off, against 1.03 eV for predicting no change, but among the metal oxides alone it was hardly better than predicting no change. Barriers for electrons failed the same check (1.6 eV off, no better than no change), and oxynitrides, the interface's own dipole and the other properties are unchecked.", "properties": {"barrier for holes": {"bar": "missed, with an error in a change of 0.63 eV, where 0.5 was allowed and predicting no change gives 1.03", "least_change_taken_as_resolved": "0.65 eV"}}, "failed": {"barrier for electrons": "an error in a change of 1.63 eV, against a bar of 0.50 and 1.60 for predicting no change"}}, "known_limit": "Against 12 measured cases on GaN and SiC, ten of this method's conduction edges were within about 0.8 eV, as often high as low. MgO's was about 3 eV too low, and that of an oxide of Al and Ti 1.5 eV too high. So a change in the barrier for electrons between insulators was no better than predicting none. Where our DFT code holds a lanthanide's 4f shell in the core, it uses pslibrary's PAW files with an added f projector. That projector was set by agreement with VASP, so a repeat in VASP isn't wholly independent.", "caveats": ["The learned potential treated Tm as Lu. DFT has Tm with its 4f shell in the core, so the edges leave out any 4f levels.", "By our own rule, a cell is partly crystallised if its cations' strongest Bragg peak is over half a perfect crystal's. Glassy ones have 0.15 to 0.4 of it, and some lie between.", "The hybrid's gaps of these glasses can miss those of real films by about 2 eV either way. Silica's is 9.9 eV against a measured 8.9 (Afanas'ev and Stesmans, 2000), and MgO's barriers on GaN are 2.3 eV for holes and 0.1 for electrons, against a measured 1.2 and 2.8 (Supardan and colleagues, 2019)."], "quench_ps": 13.8, "partly_crystallised": false, "density_g_cm3": 6.362, "optical_permittivity_zz": 4.179, "gap_ev": {"r2scan": 3.791, "hse06": 4.77, "dielectric_dependent_pbe0": 5.413, "dielectric_dependent_pbe0_with_vibrations": 5.206}, "cations": {"La": {"anions_around": 6.265, "median_bond_angstrom": 2.454}, "Tm": {"anions_around": 6.0, "median_bond_angstrom": 2.245}}, "largest_force_left_ev_angstrom": 0.05, "structure_from_learned_potential": {"lattice_angstrom": [[11.783, 0.0, 0.0], [0.0, 11.783, 0.0], [0.0, 0.0, 11.783]], "sites_fractional": [["O", 0.7645, 0.0132, 0.8339], ["O", 0.8462, 0.8848, 0.2706], ["Tm", 0.772, 0.2453, 0.4116], ["La", 0.2128, 0.3809, 0.2345], ["La", 0.9946, 0.9978, 0.1923], ["O", 0.9562, 0.5927, 0.5836], ["La", 0.4824, 0.192, 0.3074], ["O", 0.9546, 0.5665, 0.8816], ["La", 0.9852, 0.714, 0.7467], ["La", 0.7176, 0.2045, 0.816], ["La", 0.4854, 0.5667, 0.7374], ["La", 0.6663, 0.4321, 0.1988], ["O", 0.172, 0.6549, 0.0032], ["O", 0.376, 0.5176, 0.8924], ["La", 0.4565, 0.5916, 0.3995], ["Tm", 0.9315, 0.9725, 0.9198], ["La", 0.1724, 0.5506, 0.5561], ["O", 0.5752, 0.618, 0.2459], ["O", 0.0907, 0.6549, 0.3939], ["O", 0.5378, 0.9024, 0.7359], ["O", 0.3246, 0.972, 0.5922], ["La", 0.951, 0.4974, 0.3543], ["La", 0.4764, 0.3325, 0.9677], ["O", 0.7201, 0.4859, 0.603], ["O", 0.6852, 0.1478, 0.2858], ["La", 0.8943, 0.4152, 0.6437], ["O", 0.0907, 0.0043, 0.0221], ["O", 0.1384, 0.3964, 0.4212], ["Tm", 0.7058, 0.9813, 0.3476], ["O", 0.6452, 0.6355, 0.8086], ["O", 0.3132, 0.3182, 0.0783], ["La", 0.9432, 0.3074, 0.0862], ["La", 0.2978, 0.9907, 0.3826], ["La", 0.6884, 0.1286, 0.0898], ["La", 0.677, 0.8254, 0.8594], ["O", 0.45, 0.2088, 0.657], ["La", 0.2278, 0.1471, 0.0264], ["O", 0.7978, 0.5691, 0.0984], ["O", 0.567, 0.765, 0.0297], ["La", 0.7451, 0.4943, 0.9109], ["La", 0.2168, 0.7122, 0.2546], ["La", 0.4377, 0.6212, 0.0685], ["La", 0.4999, 0.872, 0.5467], ["O", 0.3301, 0.5485, 0.2439], ["O", 0.1304, 0.3976, 0.6873], ["O", 0.7094, 0.8781, 0.5002], ["O", 0.6384, 0.9427, 0.1777], ["O", 0.3564, 0.7659, 0.3974], ["O", 0.0002, 0.8757, 0.5934], ["O", 0.0799, 0.2051, 0.2065], ["O", 0.2934, 0.1958, 0.4032], ["O", 0.7316, 0.216, 0.6098], ["O", 0.5491, 0.2744, 0.1461], ["La", 0.1461, 0.9711, 0.6856], ["La", 0.2797, 0.2722, 0.5875], ["O", 0.0736, 0.8572, 0.8497], ["O", 0.5902, 0.3871, 0.7968], ["La", 0.7177, 0.7495, 0.1732], ["O", 0.5412, 0.6736, 0.5612], ["O", 0.1042, 0.9701, 0.3622], ["O", 0.6026, 0.3439, 0.3937], ["O", 0.3313, 0.7956, 0.1156], ["Tm", 0.187, 0.8456, 0.9948], ["O", 0.0977, 0.3034, 0.9619], ["O", 0.9211, 0.3276, 0.4759], ["O", 0.8816, 0.1031, 0.0523], ["O", 0.9756, 0.0576, 0.7632], ["O", 0.8068, 0.7977, 0.707], ["O", 0.3853, 0.4665, 0.5693], ["O", 0.8298, 0.6575, 0.3688], ["O", 0.0741, 0.8114, 0.1549], ["O", 0.8373, 0.3484, 0.2646], ["O", 0.5446, 0.1343, 0.9314], ["O", 0.5155, 0.0106, 0.3987], ["La", 0.5767, 0.3439, 0.592], ["La", 0.4203, 0.0565, 0.7822], ["O", 0.8485, 0.8166, 0.9902], ["O", 0.2398, 0.1516, 0.8073], ["O", 0.8699, 0.3241, 0.8159], ["La", 0.7428, 0.675, 0.557], ["O", 0.1192, 0.1502, 0.5918], ["La", 0.4582, 0.9352, 0.0845], ["La", 0.9756, 0.6559, 0.0588], ["La", 0.1769, 0.5053, 0.8779], ["La", 0.967, 0.8074, 0.412], ["O", 0.3541, 0.062, 0.1946], ["O", 0.5757, 0.4884, 0.0295], ["O", 0.7461, 0.3123, 0.0158], ["O", 0.8601, 0.0818, 0.4298], ["La", 0.8309, 0.9892, 0.6283], ["O", 0.0479, 0.4818, 0.1777], ["O", 0.3207, 0.9647, 0.9408], ["La", 0.0579, 0.2342, 0.7845], ["La", 0.0524, 0.1868, 0.4158], ["O", 0.1769, 0.6372, 0.7267]]}, "structure_after_r2scan": {"lattice_angstrom": [[11.943, -0.08, -0.2], [-0.08, 11.703, 0.403], [-0.2, 0.403, 11.802]], "sites_fractional": [["O", 0.7602, 0.9961, 0.8207], ["O", 0.8536, 0.9011, 0.2809], ["Tm", 0.7467, 0.2492, 0.4383], ["La", 0.2193, 0.3919, 0.2407], ["La", 0.0056, 0.9834, 0.1773], ["O", 0.9862, 0.6091, 0.5807], ["La", 0.4755, 0.2012, 0.297], ["O", 0.9363, 0.5602, 0.8783], ["La", 0.9989, 0.7113, 0.7485], ["La", 0.7413, 0.1951, 0.83], ["La", 0.4289, 0.6089, 0.7198], ["La", 0.6825, 0.4353, 0.1907], ["O", 0.1557, 0.6674, 0.9534], ["O", 0.3749, 0.5049, 0.8936], ["La", 0.4649, 0.5628, 0.3958], ["Tm", 0.9256, 0.965, 0.9118], ["La", 0.182, 0.5676, 0.5326], ["O", 0.5767, 0.61, 0.2353], ["O", 0.0834, 0.6503, 0.3586], ["O", 0.5135, 0.8852, 0.7353], ["O", 0.3159, 0.9632, 0.5931], ["La", 0.9397, 0.5067, 0.332], ["La", 0.4855, 0.3311, 0.9719], ["O", 0.744, 0.4915, 0.6647], ["O", 0.6683, 0.1498, 0.3109], ["La", 0.9225, 0.4215, 0.6501], ["O", 0.0909, 0.0215, 0.9995], ["O", 0.1219, 0.3987, 0.4199], ["Tm", 0.7107, 0.9803, 0.3591], ["O", 0.6011, 0.637, 0.8036], ["O", 0.3429, 0.3013, 0.1253], ["La", 0.9496, 0.3133, 0.0756], ["La", 0.2695, 0.0364, 0.3982], ["La", 0.7011, 0.1365, 0.1102], ["La", 0.6647, 0.8164, 0.8558], ["O", 0.442, 0.2201, 0.6564], ["La", 0.2367, 0.1467, 0.0639], ["O", 0.8243, 0.5792, 0.1539], ["O", 0.5733, 0.7781, 0.0336], ["La", 0.7327, 0.496, 0.8742], ["La", 0.2306, 0.7462, 0.2657], ["La", 0.4489, 0.6235, 0.0705], ["La", 0.4784, 0.8627, 0.5389], ["O", 0.329, 0.5591, 0.2417], ["O", 0.1259, 0.3854, 0.6983], ["O", 0.6894, 0.8773, 0.5127], ["O", 0.6369, 0.9465, 0.1941], ["O", 0.3313, 0.709, 0.441], ["O", 0.9903, 0.8739, 0.5937], ["O", 0.0854, 0.1781, 0.2111], ["O", 0.3108, 0.2454, 0.3861], ["O", 0.7143, 0.2164, 0.6215], ["O", 0.5716, 0.278, 0.1422], ["La", 0.1381, 0.9809, 0.6706], ["La", 0.2668, 0.2796, 0.5827], ["O", 0.0665, 0.8672, 0.8393], ["O", 0.6066, 0.3488, 0.8145], ["La", 0.7279, 0.7563, 0.1795], ["O", 0.546, 0.6556, 0.5479], ["O", 0.1231, 0.9126, 0.3383], ["O", 0.5974, 0.3646, 0.4051], ["O", 0.3351, 0.7896, 0.0993], ["Tm", 0.1909, 0.8532, 0.9797], ["O", 0.1295, 0.3132, 0.9773], ["O", 0.8923, 0.3513, 0.4764], ["O", 0.8764, 0.1014, 0.0265], ["O", 0.9666, 0.069, 0.7504], ["O", 0.8126, 0.7776, 0.7242], ["O", 0.3779, 0.468, 0.5763], ["O", 0.8201, 0.6622, 0.385], ["O", 0.0866, 0.8111, 0.1239], ["O", 0.8547, 0.3166, 0.2565], ["O", 0.5583, 0.1166, 0.9587], ["O", 0.4775, 0.0086, 0.4058], ["La", 0.5729, 0.3595, 0.6188], ["La", 0.4187, 0.0547, 0.7728], ["O", 0.8462, 0.8147, 0.0073], ["O", 0.2332, 0.144, 0.7483], ["O", 0.8976, 0.312, 0.8201], ["La", 0.7356, 0.6743, 0.5701], ["O", 0.1353, 0.1259, 0.5182], ["La", 0.4657, 0.9416, 0.0854], ["La", 0.9818, 0.6512, 0.0498], ["La", 0.1836, 0.5011, 0.873], ["La", 0.9701, 0.7941, 0.4221], ["O", 0.3437, 0.0499, 0.2028], ["O", 0.587, 0.4913, 0.0226], ["O", 0.7629, 0.3269, 0.0153], ["O", 0.8462, 0.0893, 0.4498], ["La", 0.8243, 0.9836, 0.6319], ["O", 0.0465, 0.4723, 0.1621], ["O", 0.3237, 0.9882, 0.9417], ["La", 0.072, 0.2179, 0.8199], ["La", 0.0094, 0.2134, 0.3949], ["O", 0.2243, 0.6323, 0.7097]]}, "run_times": ["r²SCAN and HSE06 on the channel's crystal in our DFT code (8 atoms): 8 s on 16 vCPUs (Intel Xeon).", "melt, quench and vibrations of the glass with PET-MAD, 6 runs (95 atoms): 990 to 1,668 s each on 4 vCPUs (AMD EPYC, Intel Xeon).", "r²SCAN relaxation of the glass in our DFT code, 6 runs (95 atoms): 172 to 1,456 s each on 16 vCPUs (AMD EPYC, Intel Xeon).", "levels of the glass in our DFT code, once with HSE06 and twice with dielectric-dependent PBE0, 6 runs (95 atoms): 275 to 495 s each on 16 vCPUs (AMD EPYC, Intel Xeon).", "melt and quench of the insulator on the channel with PET-MAD, 10 runs (265 atoms): 951 to 2,254 s each on 16 vCPUs (AMD EPYC, Intel Xeon).", "r²SCAN relaxation of the stack in our DFT code, 10 runs (361 atoms): 263 to 1,034 s each on 16 vCPUs (AMD EPYC, Intel Xeon)."]}